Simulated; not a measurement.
{"formula": "YZnAsO", "space_group": "R-3m", "property": "band gap", "method": {"name": "HSE06, without phonons or spin–orbit coupling, but for the values that name the coupling", "program": "dft", "known_error": "In our tests on 150 semiconductors to which it gave 1 to 4 eV, HSE06 missed the measured gap by 0.3 eV on average, and was up to about 1 eV too narrow in ionic ones."}, "notes": ["In our tests on 16 gaps under 4 eV, HSE06 with the coupling was 0.2 eV narrower than measured on average, and it can be 1 eV narrower in an ionic crystal.", "Coordinates of k are in the reciprocal axes of the conventional cell."], "caution": "The crystal's structure or ground state is in some doubt; see the notes after the results.", "values": {"band_gap_eV": 1.48, "gap_type": "indirect", "valence_top_at": "zone-boundary point k = (0, 0, 1.5)", "conduction_bottom_at": "Γ", "least_direct_gap_eV": 1.55, "least_direct_gap_at": "Γ", "band_gap_with_spin_orbit_eV": 1.38}, "measured": ["Measured on YZnAsO (P4/nmm): band gap 1.9 eV (optical)."], "structure": {"cell": {"a": 3.949, "c": 30.893}, "sites": [["Y", "6c", 0, 0, 0.1219], ["Zn", "6c", 0, 0, 0.3047], ["As", "6c", 0, 0, 0.3894], ["O", "6c", 0, 0, 0.1939]], "relaxed_in": "r²SCAN", "starting_structure": "a calculated one from the Alexandria database"}, "ground_state": {"method": "r²SCAN", "program": "dft", "energy_above_hull_meV_per_atom": 10, "band_gap_eV": 1.12, "magnetic_order": "none"}, "notes_on_the_results": {"notes": ["The gap with spin–orbit coupling is HSE06's, less the 0.10 eV that the coupling takes from the gap in r²SCAN on this structure.", "The remaining notes are on the crystal's structure and ground state.", "The crystal lies 10 meV per atom above another structure of this formula, one from the Materials Project in space group P4/nmm."]}, "run_times": {"this_property": ["HSE06 single point with band energies (8 atoms, 98 k-points, bands at 2 k-points): 18 s on 16 vCPUs (AMD EPYC).", "r²SCAN+SOC single point with band energies (8 atoms, 100 k-points, with a search for the band edges over many further k-points): 13 s on 16 vCPUs (AMD EPYC).", "Together these used 8.3 vCPU-minutes.", "Of these, the runs added for a study of the band edges with spin–orbit coupling (methods run: r²SCAN+SOC) used 3.5 vCPU-minutes.", "A calculation may also rest on runs that weren't added for it."]}}